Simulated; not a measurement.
{"formula": "MgSiO3", "space_group": "C2/c", "property": "electronic permittivity and Born charges", "method": {"name": "HSE06 perturbation theory, with the ions held, on the structure from r²SCAN", "program": "dft", "known_error": "In our tests of HSE06 on 19 crystals without moments, the electronic permittivity was typically 2% from the measured one, and at worst 35% too low."}, "notes": ["The indices and the reflectance, at normal incidence, hold well below the gap and above the vibrations, and the polarisability is by Clausius and Mossotti's relation. A single permittivity is a mean over directions, and the single index and the reflectance follow from the mean electronic permittivity. The principal indices are listed lowest first, and the birefringence is their spread.", "Tensors have x along a and y in the plane of a and b, and a Born tensor is that of the atom at its site's listed position, with a row for each direction of the field. An element's sites are numbered in the structure's order.", "The structure's stability wasn't tested in HSE06.", "The remaining notes are on the crystal's structure and ground state.", "A real form can lie above another if it is made at high pressure or temperature. DFT can also misrank two forms, as r²SCAN puts rutile above anatase, and hcp Co above bcc.", "The gap in r²SCAN is typically 20 to 30% too narrow, by our tests."], "values": {"electronic_permittivity": 2.74, "refractive_index": 1.65, "principal_refractive_indices": [1.648, 1.651, 1.663], "birefringence": 0.015, "reflectance_below_the_gap": 0.061, "electronic_polarisability_Å3_per_formula_unit": 4.42, "electronic_permittivity_tensor": [[2.72, 0, 0.01], [0, 2.73, 0], [0.01, 0, 2.77]], "born_charges_e": [{"site": "Mg1", "mean": 2.15, "tensor": [[2.2, 0, 0.09], [0, 2.23, 0], [0.09, 0, 2.01]]}, {"site": "Mg2", "mean": 2.2, "tensor": [[2.27, 0, -0.02], [0, 2.13, 0], [0, 0, 2.18]]}, {"site": "Si", "mean": 3.15, "tensor": [[3.02, 0.17, 0.01], [-0.08, 3.03, 0.09], [0, -0.11, 3.4]]}, {"site": "O1", "mean": -1.72, "tensor": [[-1.58, -0.32, -0.17], [-0.29, -1.89, -0.24], [-0.16, -0.16, -1.69]]}, {"site": "O2", "mean": -1.79, "tensor": [[-2.2, -0.02, -0.18], [0.09, -1.58, 0.03], [-0.17, 0.04, -1.6]]}, {"site": "O3", "mean": -1.81, "tensor": [[-1.47, -0.05, 0.3], [-0.06, -1.74, -0.5], [0.29, -0.55, -2.21]]}]}, "measured": ["Measured on MgSiO3 (Pbca): electronic permittivity 2.76 (along a, 60 K, polarised infrared reflectance).", "Measured on MgSiO3 (enstatite): refractive index 1.66 (at 589 nm, single listed value).", "Measured on MgSiO3 (clinoenstatite): refractive index 1.654 (at 589 nm, single value for biaxial crystal).", "Measured on MgSiO3 (enstatite (orthorhombic)): refractive index 1.65 (at 589 nm, single value).", "Measured on MgSiO3 (enstatite, Pbca): size of the birefringence 0.009 (single crystal, at 589 nm, natural gem mineral).", "Measured on MgSiO3 (enstatite, Pbca): size of the birefringence 0.01 (at 589 nm)."], "structure": {"cell": {"a": 9.39, "b": 8.818, "c": 4.994, "beta": 102.46}, "sites": [["Mg", "4e", 0, 0.0958, 0.25], ["Mg", "4e", 0, 0.7286, 0.25], ["Si", "8f", 0.2017, 0.4095, 0.2853], ["O", "8f", 0.1211, 0.2655, 0.1322], ["O", "8f", 0.1217, 0.0916, 0.6408], ["O", "8f", 0.1469, 0.4419, 0.5784]], "relaxed_in": "r²SCAN", "starting_structure": "a calculated one from the Materials Project"}, "ground_state": {"method": "r²SCAN", "program": "dft", "energy_above_hull_meV_per_atom": 9, "magnetic_order": "none"}, "notes_on_the_results": {"notes": ["The remaining notes are on the crystal's structure and ground state.", "The crystal lies 9 meV per atom above another structure of this formula, a measured one (COD 1548551) in space group P2_1/c."]}, "run_times": {"this_property": ["HSE06 single point (20 atoms, 12 k-points): 11 s on 16 vCPUs (AMD EPYC).", "HSE06 DFPT permittivity and Born charges with their ground state (20 atoms, 12 k-points): 86 s on 16 vCPUs (Intel Xeon).", "Together these used 26 vCPU-minutes."]}}